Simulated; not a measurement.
{"formula": "SbAsSe3", "space_group": "Pnma", "property": "phonon spectrum", "method": {"name": "harmonic phonons by finite displacements in r²SCAN+rVV10", "program": "The DFT code for the forces and phonopy 4.13 for the interpolation, with our own scripts for the force constants and sums", "known_error": "In our tests of r²SCAN on insulators without moments, the highest optical frequency at Γ, without any longitudinal shift, was typically 1.3% from the measured one (91 crystals) and the entropy at 298 K 1.2% (62), with nine in ten within about 6 and 4%, but one soft polar mode was 30% too low."}, "notes": ["The force constants are from frozen waves at 8 distinct wavevectors, on a superlattice that is at least 7 Å across.", "The LO–TO splitting is from Born charges and ε∞ found by perturbation theory with r²SCAN.", "The optical frequencies at Γ are without the shift of the longitudinal modes.", "The sums over the modes are given whether or not the crystal survives to each temperature, and leave out anharmonicity and thermal expansion.", "An instability between the calculated wavevectors could be missed, as could a weak one to a uniform strain.", "The Debye temperature is that of a Debye spectrum with the same mean frequency, and can lie far from the usual one, which rests on the sound waves.", "The dispersion's lines are in the reciprocal axes of the conventional cell, and run from Γ up to the wave that doubles the primitive cell. A point with * is interpolated, which is least sure for the lowest branches, and can make a real mode imaginary. At ζ = 0 the longitudinal modes have their shift for that direction. On a superlattice under 10 Å across, a low mode with * can be off by half or more, as one was in our test of HfVGe. Here the interpolation may well make the lowest modes too soft.", "Wavevectors q are in the reciprocal axes of the conventional cell.", "The values leave out spin–orbit coupling.", "The remaining notes are on the crystal's structure and ground state.", "Without spin–orbit coupling, a narrow gap in r²SCAN+rVV10 of a compound of Sb, Te, Hg or Tl can be too wide as well as too narrow."], "caution": "Some of these results are doubtful; see the notes after them.", "values": {"has_imaginary_modes": false, "highest_frequency_cm-1": 241, "optical_frequencies_at_gamma_cm-1": [20, 24, 29, 36, 41, 54, 54, 56, 56, 65, 68, 68, 69, 73, 77, 77, 77, 77, 78, 79, 90, 95, 97, 98, 100, 102, 106, 114, 117, 130, 130, 131, 138, 140, 140, 140, 142, 142, 142, 144, 144, 147, 150, 170, 175, 188, 193, 194, 194, 196, 214, 214, 214, 223, 224, 231, 241], "highest_longitudinal_frequency_at_gamma_cm-1": 241, "frequencies_at_zone_boundary_cm-1": {"q = (0, 0, 1/2)": [15, 15, 17, 17, 29, 29, 34, 34, 55, 55, 56, 56, 68, 68, 68, 68, 74, 74, 76, 76, 79, 79, 87, 87, 99, 99, 99, 99, 101, 101, 115, 115, 130, 130, 134, 134, 140, 140, 142, 142, 142, 142, 144, 144, 148, 148, 173, 173, 190, 190, 195, 195, 209, 209, 216, 216, 224, 224, 240, 240], "q = (1/2, 0, 1/2)": [25, 25, 29, 29, 33, 33, 45, 45, 47, 47, 60, 60, 60, 60, 71, 71, 72, 72, 75, 75, 85, 85, 90, 90, 100, 100, 103, 103, 120, 120, 129, 129, 130, 130, 138, 138, 139, 139, 142, 142, 144, 144, 146, 146, 165, 165, 169, 169, 190, 190, 193, 193, 201, 201, 213, 213, 223, 223, 238, 238], "q = (1/2, 0, 0)": [25, 25, 29, 29, 33, 33, 46, 46, 46, 46, 59, 59, 60, 60, 71, 71, 72, 72, 74, 74, 85, 85, 89, 89, 102, 102, 103, 103, 120, 120, 129, 129, 130, 130, 138, 138, 139, 139, 142, 142, 144, 144, 146, 146, 164, 164, 172, 172, 190, 190, 196, 196, 198, 198, 214, 214, 223, 223, 238, 238], "q = (0, 1/2, 1/2)": [32, 32, 38, 38, 62, 62, 63, 63, 67, 67, 72, 72, 77, 77, 79, 79, 83, 83, 84, 84, 94, 94, 96, 96, 109, 109, 111, 111, 115, 115, 117, 117, 134, 134, 134, 134, 145, 145, 148, 148, 148, 148, 150, 150, 158, 158, 161, 161, 179, 179, 181, 181, 194, 194, 199, 199, 202, 202, 212, 212], "q = (0, 1/2, 0)": [33, 33, 36, 36, 62, 62, 64, 64, 64, 64, 72, 72, 77, 77, 77, 77, 83, 83, 84, 84, 91, 91, 98, 98, 111, 111, 112, 112, 114, 114, 117, 117, 132, 132, 137, 137, 144, 144, 148, 148, 148, 148, 149, 149, 157, 157, 162, 162, 178, 178, 184, 184, 190, 190, 200, 200, 201, 201, 212, 212], "q = (1/2, 1/2, 1/2)": [33, 33, 33, 33, 63, 63, 63, 63, 74, 74, 74, 74, 78, 78, 78, 78, 85, 85, 85, 85, 103, 103, 103, 103, 114, 114, 114, 114, 123, 123, 123, 123, 130, 130, 130, 130, 143, 143, 143, 143, 147, 147, 147, 147, 160, 160, 160, 160, 171, 171, 171, 171, 193, 193, 193, 193, 210, 210, 210, 210], "q = (1/2, 1/2, 0)": [34, 34, 34, 34, 63, 63, 63, 63, 75, 75, 75, 75, 78, 78, 78, 78, 86, 86, 86, 86, 103, 103, 103, 103, 113, 113, 113, 113, 123, 123, 123, 123, 131, 131, 131, 131, 143, 143, 143, 143, 147, 147, 147, 147, 160, 160, 160, 160, 172, 172, 172, 172, 192, 192, 192, 192, 211, 211, 211, 211]}, "dispersion_cm-1": {"(ζ, 0, 0)": {"ζ = 0": [0, 0, 0, 20, 24, 29, 36, 41, 54, 54, 56, 63, 65, 68, 68, 69, 73, 77, 77, 77, 78, 79, 90, 95, 97, 98, 100, 102, 106, 114, 117, 130, 130, 131, 137, 139, 140, 140, 142, 142, 142, 144, 144, 144, 150, 168, 170, 175, 188, 194, 194, 196, 208, 213, 214, 214, 223, 224, 231, 241], "ζ = 1/4*": [13, 21, 23, 23, 30, 38, 44, 45, 51, 52, 54, 57, 60, 61, 61, 67, 76, 76, 77, 80, 83, 83, 93, 96, 97, 99, 100, 107, 116, 116, 121, 129, 130, 130, 133, 138, 139, 140, 140, 141, 145, 146, 146, 146, 151, 167, 171, 175, 187, 193, 196, 196, 201, 208, 211, 215, 223, 223, 235, 239], "ζ = 1/2": [25, 25, 29, 29, 33, 33, 46, 46, 46, 46, 59, 59, 60, 60, 71, 71, 72, 72, 74, 74, 85, 85, 89, 89, 102, 102, 103, 103, 120, 120, 129, 129, 130, 130, 138, 138, 139, 139, 142, 142, 144, 144, 146, 146, 164, 164, 172, 172, 190, 190, 196, 196, 198, 198, 214, 214, 223, 223, 238, 238]}, "(0, ζ, 0)": {"ζ = 0": [0, 0, 0, 20, 24, 29, 36, 41, 54, 54, 56, 56, 65, 68, 68, 69, 73, 77, 77, 77, 77, 78, 90, 95, 97, 98, 100, 102, 106, 114, 117, 125, 130, 130, 137, 139, 140, 140, 140, 142, 142, 142, 144, 147, 150, 170, 175, 188, 193, 194, 194, 196, 197, 213, 214, 214, 223, 224, 231, 240], "ζ = 1/4*": [22, 26, 28, 35, 39, 41, 47, 48, 52, 63, 63, 65, 71, 73, 78, 79, 87, 91, 92, 98, 99, 101, 105, 110, 111, 112, 115, 116, 120, 120, 126, 128, 130, 130, 133, 134, 136, 138, 139, 144, 146, 149, 150, 157, 162, 162, 169, 178, 182, 183, 186, 190, 192, 198, 199, 200, 203, 208, 210, 216], "ζ = 1/2": [33, 33, 36, 36, 62, 62, 64, 64, 64, 64, 72, 72, 77, 77, 77, 77, 83, 83, 84, 84, 91, 91, 98, 98, 111, 111, 112, 112, 114, 114, 117, 117, 132, 132, 137, 137, 144, 144, 148, 148, 148, 148, 149, 149, 157, 157, 162, 162, 178, 178, 184, 184, 190, 190, 200, 200, 201, 201, 212, 212]}, "(0, 0, ζ)": {"ζ = 0": [0, 0, 0, 20, 24, 29, 36, 41, 54, 56, 56, 62, 65, 68, 68, 69, 73, 77, 77, 77, 77, 78, 79, 91, 95, 97, 98, 100, 102, 106, 114, 117, 130, 130, 131, 137, 140, 140, 140, 142, 142, 143, 144, 144, 147, 150, 170, 175, 188, 193, 194, 196, 204, 214, 214, 217, 223, 224, 239, 240], "ζ = 1/4*": [8, 9, 16, 19, 22, 30, 35, 39, 54, 55, 56, 59, 67, 68, 68, 69, 72, 76, 76, 76, 79, 79, 81, 90, 97, 98, 98, 99, 100, 105, 114, 117, 130, 131, 131, 136, 140, 140, 141, 142, 142, 142, 144, 144, 147, 149, 171, 174, 189, 192, 194, 196, 205, 212, 215, 217, 223, 224, 239, 240], "ζ = 1/2": [15, 15, 17, 17, 29, 29, 34, 34, 55, 55, 56, 56, 68, 68, 68, 68, 74, 74, 76, 76, 79, 79, 87, 87, 99, 99, 99, 99, 101, 101, 115, 115, 130, 130, 134, 134, 140, 140, 142, 142, 142, 142, 144, 144, 148, 148, 173, 173, 190, 190, 195, 195, 209, 209, 216, 216, 224, 224, 240, 240]}}, "density_of_states": {"bin_width_cm-1": 20, "percent_of_modes": [2, 6, 6, 13, 10, 11, 15, 12, 8, 9, 7, 2, 0]}, "mean_frequency_cm-1": 121, "mean_frequency_by_element_cm-1": {"Sb": 98, "As": 124, "Se": 127}, "debye_temperature_of_the_mean_frequency_K": 232, "widest_gap_cm-1": 0, "zero_point_energy_meV_per_atom": 22.5, "vibrational_free_energy_meV_per_atom": {"50 K": 21, "100 K": 14, "200 K": -12, "298 K": -51, "600 K": -213, "1000 K": -488}, "vibrational_entropy_J_per_K_mol_atoms": {"50 K": 7.3, "100 K": 17.9, "200 K": 32.8, "298 K": 42.3, "600 K": 59.4, "1000 K": 72.1}, "isochoric_heat_capacity_J_per_K_mol_atoms": {"50 K": 11.1, "100 K": 19.1, "200 K": 23.2, "298 K": 24.1, "600 K": 24.7, "1000 K": 24.9}, "isochoric_specific_heat_at_298_K_J_per_g_K": 0.278, "mean_on_site_force_constant_N_per_m": {"Sb": 96, "As": 86, "Se": 85}, "rms_displacement_along_one_axis_at_298_K_Å": null, "rms_displacement_along_one_axis_at_0_K_Å": null, "rms_displacement_by_axis_at_298_K_Å": null}, "structure": {"cell": {"a": 9.62, "b": 3.872, "c": 13.866}, "sites": [["Sb", "4c", 0.0293, 0.25, 0.1361], ["As", "4c", 0.1468, 0.25, 0.555], ["Se", "4c", 0.1656, 0.25, 0.9725], ["Se", "4c", 0.2991, 0.25, 0.7099], ["Se", "4c", 0.5023, 0.25, 0.1199]], "relaxed_in": "r²SCAN+rVV10", "starting_structure": "a calculated one from the Alexandria database"}, "ground_state": {"method": "r²SCAN+rVV10", "program": "dft", "energy_above_hull_meV_per_atom": 14, "magnetic_order": "none"}, "notes_on_the_results": {"notes": ["No mode is imaginary at the wavevectors that were calculated. Between them the interpolation dips to 4i cm⁻¹ in a few modes, which is probably its own error.", "The zone's boundary is listed only where a wave doubles the cell. The softest mode there has 49% of its kinetic energy on Se, 31% on Sb and 20% on As, and moves the atoms mostly along a.", "The spectrum has no gap wider than 6 cm⁻¹.", "The displacements are unsettled and may be far off, and the sums at 50 to 200 K are less sure than the rest, since they rest on the longest waves, which the interpolation makes too soft."]}, "run_times": {"this_property": ["r²SCAN+rVV10 single point, 83 runs: from 21 s (20 atoms, 128 k-points) to 2.7 min (40 atoms, 64 k-points) on 16 vCPUs (AMD EPYC), summing to 2.0 h.", "r²SCAN DFPT permittivity and Born charges with their ground state (20 atoms, 72 k-points, further k-points of its own for the field's response): 28 min on 4 vCPUs (Intel Xeon Platinum 8259CL).", "phonopy, phonon spectrum and thermal properties from given force constants (20 atoms): 5 s on 4 vCPUs (AMD EPYC).", "phonopy, phonon density of states from given force constants (20 atoms): 3 s on 4 vCPUs (AMD EPYC).", "phonopy, phonon dispersion from given force constants (20 atoms): 2 s on 4 vCPUs (AMD EPYC).", "Together these used 34 vCPU-hours."]}}